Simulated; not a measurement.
{"formula": "CaZnOSe", "space_group": "Cmc2_1", "property": "refractive index and optical absorption", "method": {"name": "r²SCAN by independent particles, moved to HSE06's gap, without excitons, local fields, phonons or spin–orbit coupling", "program": "dft", "known_error": "In our tests on 54 crystals with direct gaps over 1.2 eV, it missed the refractive index measured below the gap by 3% on average, while Abbe numbers were about a quarter too high, and absorption near the edge was often only half the measured."}, "notes": ["The onsets share the error of HSE06's gap. In our tests on 150 semiconductors to which it gave 1 to 4 eV, HSE06 missed the measured gap by 0.3 eV on average, and was up to about 1 eV too narrow in ionic ones.", "The remaining notes are on the crystal's structure and ground state.", "The gap in r²SCAN is typically 20 to 30% too narrow, by our tests."], "structure": {"cell": {"a": 3.873, "b": 13.333, "c": 5.888}, "sites": [["Ca", "4a", 0, 0.1541, 0], ["Zn", "4a", 0, 0.442, 0.1115], ["O", "4a", 0, 0.4338, 0.4462], ["Se", "4a", 0, 0.1639, 0.4966]], "relaxed_in": "r²SCAN", "starting_structure": "a calculated one from the Open Quantum Materials Database"}, "values": {"refractive_index_at_long_wavelengths": 2.15, "electronic_permittivity": 4.64, "refractive_index_at_589_nm": 2.24, "refractive_index_at_589_nm_by_polarisation": {"along a": 2.33, "along b": 2.2, "along c": 2.19}, "birefringence_at_long_wavelengths": 0.119, "birefringence_at_589_nm": 0.145, "abbe_number": 18, "onset_of_direct_absorption_at_1_per_μm_eV": 3.3, "onset_above_band_gap_eV": 0.1, "onset_of_direct_absorption_at_10_per_μm_eV": 4.48, "direct_absorption_at_589_nm_per_μm": 0, "efficiency_of_an_ideal_solar_cell_0.5_μm_thick_by_direct_absorption_percent": 2.1}, "ground_state": {"method": "r²SCAN", "program": "dft", "energy_above_hull_meV_per_atom": 36, "magnetic_order": "none"}, "notes_on_the_results": {"notes": ["Every transition is moved up by 0.54 eV, which makes the least direct gap 3.21 eV, as in HSE06. That is also its band gap.", "The transition across r²SCAN's least direct gap, at Γ, is allowed: its Kane energy 2|p|²/m is 3.23 eV, as a mean over polarisations (9.7 along a, 0.00 along b and 0.00 along c).", "Some polarisation reaches 1 per μm at 3.22 eV, and at 3.66 eV all of them do, a spread of 0.44 eV. By axis, it is first reached at 3.22 eV along a, 3.62 eV along b and 3.66 eV along c.", "Up to 10 eV, the mean ε₂, smoothed by 0.1 eV, has peaks of 7.3 at 5.8 eV and 7.1 at 6.8 eV."]}, "run_times": {"this_property": ["HSE06 single point with band energies (8 atoms, 72 k-points, bands at 2 k-points): 22 s on 16 vCPUs (AMD EPYC).", "r²SCAN single point with independent-particle optics (8 atoms, 144 k-points, 85 bands, k·p interpolation between the k-points): 31 s on 4 vCPUs (AMD EPYC).", "r²SCAN single point with independent-particle optics (8 atoms, 144 k-points, 1 k-point for the optics, 25 empty bands): 22 s on 4 vCPUs (AMD EPYC).", "Together these used 9.4 vCPU-minutes."]}}